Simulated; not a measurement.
{"formula": "Pd4InSn", "space_group": "C2/m", "property": "relaxed structure and formation energy", "method": {"name": "r²SCAN", "program": "dft", "known_error": "On alloys and other crystals with few anions or none in our tests, it missed measured formation enthalpies by 0.05 eV per atom and volumes by 1.5% on average. Its competing phases and elements may have used any of our builds. Put on one zero, their energies agreed within 0.13 meV per atom in nine of ten, but about one magnetic run in fifty ended in another state."}, "notes": ["A learned potential took the relaxation's first steps, and DFT finished it. No distortion of lower symmetry was looked for, except any that an order of spins or orbitals brings, so the crystal may be unstable against one.", "The values with spin–orbit coupling rest on a further run, with no atom moved. All the others leave it out.", "The hull is built from a list of measured and predicted phases of these elements, in the same method. Most of those were relaxed by a learned potential and then loosely by DFT, which in a few left the potential's cell as it was.", "In our tests the cohesive energies of 22 transition metals missed by 0.4 eV per atom on average, and a compound carries its elements' errors in proportion.", "The states at the Fermi level are averaged over about 0.1 eV.", "A label such as Pd1 counts that element's sites, in the structure's order.", "The formation energy is relative to fcc Pd (ferromagnetic in r²SCAN, unlike the real metal; the moments lower that metal by about 10 meV per Pd atom), tetragonal In and grey Sn.", "Our list of phases has no other structure of this formula, so none was compared.", "r²SCAN puts grey tin, the reference for Sn, about 0.1 eV per atom too far below white tin, the metal (against the real difference in Mehl et al., arXiv:2010.07168). So a metal's formation energy can be about 0.1 eV too high for each Sn atom, as our fit to measured intermetallics also finds, with a wide scatter. That changes its energy above the hull only where elemental Sn is a competing phase."], "values": {"formation_energy_eV_per_atom": -0.47, "energy_above_hull_meV_per_atom": 77, "cohesive_energy_eV_per_atom": 4.15, "band_gap_eV": 0.0, "states_at_fermi_level_per_eV_per_atom": 0.37, "unenhanced_sommerfeld_coefficient_mJ_per_K2_per_mol_of_atoms": 0.88, "density_g_per_cm3": 10.98, "volume_Å3_per_atom": 16.61, "magnetic_order": "none", "formation_energy_with_spin_orbit_eV_per_atom": -0.465, "band_gap_with_spin_orbit_eV": 0.0, "states_at_fermi_level_with_spin_orbit_per_eV_per_atom": 0.38, "dimensions_of_bonding": 3, "is_polar": false, "nearest_neighbours_Å": {"Pd–In": 2.77, "Pd–Sn": 2.77}, "neighbours": {"Pd1": "3 In (2 at 2.77 and 1 at 3.00 Å), 2 Sn at 2.77 Å and 7 Pd (4 at 2.85, 1 at 2.86 and 2 at 3.22 Å)", "Pd2": "3 Sn (2 at 2.77 and 1 at 3.00 Å), 2 In at 2.77 Å and 7 Pd (4 at 2.85, 1 at 2.86 and 2 at 3.22 Å)", "In": "10 Pd (8 at 2.77 and 2 at 3.00 Å) and 2 Sn at 3.22 Å", "Sn": "10 Pd (8 at 2.77 and 2 at 3.00 Å) and 2 In at 3.22 Å"}, "lowest_mixture_of_other_formulas": [{"formula": "Pd2In", "space_group": "Pnma", "share_of_atoms": 0.5, "formation_energy_eV_per_atom": -0.566, "structure_is_from": "the Materials Project"}, {"formula": "Pd2Sn", "space_group": "Pnma", "share_of_atoms": 0.5, "formation_energy_eV_per_atom": -0.528, "structure_is_from": "the Materials Project"}], "energy_above_that_mixture_meV_per_atom": 77}, "structure": {"cell": {"a": 4.748, "b": 8.863, "c": 4.752, "beta": 94.5}, "sites": [["Pd", "4g", 0, 0.3388, 0], ["Pd", "4h", 0, 0.1613, 0.5], ["In", "2a", 0, 0, 0], ["Sn", "2d", 0, 0.5, 0.5]], "relaxed_in": "r²SCAN", "before_relaxation": {"source": "a calculated one from the Alexandria database", "space_group": "C2/m", "cell": {"a": 4.924, "b": 8.635, "c": 4.924, "beta": 101.68}, "sites": [["Pd", "4g", 0, 0.3367, 0], ["Pd", "4h", 0, 0.1644, 0.5], ["In", "2a", 0, 0, 0], ["Sn", "2d", 0, 0.5, 0.5]]}}, "notes_on_the_results": {"notes": ["No lower state came from starting with parallel spins."]}, "run_times": {"relaxation_and_ground_state": ["The learned potential PET-MAD, first guess at the structure, which DFT may not use (6 atoms): 16 s on 4 vCPUs (AMD EPYC).", "r²SCAN single point, 5 runs (6 atoms): from 13 s (96 k-points, spin-polarised) to 43 s (10×10×10 k-mesh) on 4 vCPUs (Intel Xeon), summing to 2.0 min.", "r²SCAN relaxation, 2 runs (6 atoms): 17 s (448 k-points, 7 steps) and 44 s (10×10×10 k-mesh, 12 steps) on 16 vCPUs (Intel Xeon).", "r²SCAN single point with band energies (6 atoms, 480 k-points, bands at 611 k-points): 18 s on 16 vCPUs (Intel Xeon).", "r²SCAN single point with density of states (6 atoms, 192 k-points, 1,536-point k-mesh for the density of states): 5 s on 16 vCPUs (AMD EPYC).", "r²SCAN+SOC single point with density of states (6 atoms, 192 k-points, 1,536-point k-mesh for the density of states): 43 s on 16 vCPUs (Intel Xeon).", "Together these used 43 vCPU-minutes."]}}